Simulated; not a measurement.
{"subject": "A step of wet etching: the Si–Si bond of SiHF–Si on an edge of a ten-atom cage cut from silicon and capped with H, as on a (100) face, attacked in water by H₂O₂ with F⁻, as an oxidant, with 3 further water molecules", "context": "The cluster is a free molecule that stands for one site of silicon, with no lattice to hold it. The etchant is met in buffered HF with H₂O₂. Clusters and etchants are crossed systematically, so this needn't be a workable etch, and one step's rate isn't a film's etch rate.", "cluster_smiles": "F[SiH:1]1[SiH]2[SiH2][SiH]3[SiH2][SiH]([SiH2]2)[SiH2][SiH:2]1[SiH2]3", "etchant_smiles": "[OH:3][OH:4].[F-]", "numbered_atoms": "1 is the centre, 2 leaves it, and 3 or an atom like it attacks, and parts from 4. Protons on N, O, S and halogens are free to move, so the names are of the starting forms.", "total_charge": -1, "method": {"search": "A learned potential (OrbMol-v2), with a correction for the solvent that we fitted to DFT, searched at random for the complexes, intermediates and saddles, with protons passing directly or by way of the other molecules. It kept only paths on which the named etchant breaks the named bond, though a water may bind the centre too, and which leave the cluster's other bonds whole. So an attack by another of the molecules, on another bond or on a capping group may be faster. Most of that search ran on a quicker network that we taught to copy the potential, which then refined the lowest. All structures are closed shells, so no path by way of radicals, or of the solid's own electrons and holes, was searched.", "structures_and_vibrations": "B3LYP-D4 in PySCF, in a C-PCM continuum of water with SMD's radii (but at least 2 Å for metals), then converged the lowest candidates, followed each saddle downhill to both its ends by relaxations in short steps, and gave the vibrations, by differences of its forces. Its basis is def2-SVP on H to F, and def2-TZVP on heavier atoms without the main groups' f functions, with diffuse functions on N, chalcogens and halogens. Every structure, vibration and energy here is from DFT or beyond. ", "energies": "Final energies are single points by PySCF, in the def2-TZVPD basis with density fitting, in SMD's continuum of water at 25 °C, with SMD18's radii for Br and I and at least 2 Å for each metal. Elements past Kr have def2's scalar-relativistic core potentials, and there is no other relativity, no spin–orbit coupling and no counterpoise correction. The second continuum is C-PCM, with 1.2 times the van der Waals radii (1.32 Å for H, and at least 2.4 Å for metals) and no surface tensions. The values in a vacuum are on the same structures. There most ions with two or more negative charges don't bind their last electrons, which only the basis holds in. CCSD(T) is a composite estimate of its basis limit in a vacuum, with ωB97M-V's solvation energy added: Hartree–Fock in quadruple zeta, MP2's correlation extrapolated from triple and quadruple zeta (both by PySCF), and Psi4's DLPNO-CCSD(T) less its local MP2 in triple zeta, with its normal cut-offs, but for a tight one on pairs and looser ones on triples. The bases are jun-cc-pV(n+d)Z for H, B to F and Al to Cl, cc-pwCVnZ for the d block, and aug-cc-pwCVnZ less its highest diffuse shell for the heavier p block, with core potentials from Cu on. The d block's outer cores and the heavier p block's d shells are correlated, and other cores are frozen. On 14 small reactions of ours, the local approximation was 0.014 eV (0.6% of their mean size) from canonical CCSD(T) on average, and at most 0.04 eV (3%), and bound every complex a little too weakly.", "charges_and_bond_orders": "Charges, Wiberg's bond orders (both in intrinsic atomic orbitals) and frontier levels are ωB97M-V's in SMD. Atoms are numbered by their lines in that point's own structure, and angles are in degrees.", "free_energies": "A free energy adds to each method's energy the zero-point and thermal terms of a rigid rotor and harmonic oscillator, with Grimme's free-rotor entropy for soft modes, at 1 mol/L. Each state is the lowest arrangement that was found for it, with no symmetry number or entropy of conformers, so values are for one bond. Changes of conformer and of hydrogen bonds, the moves of protons away from an intermediate's centre or within the reactants' and products' complexes, and a metal's uptake of water are all taken to be fast.", "barriers_and_rates": "The barrier is the largest rise in free energy along the path, from the separate reactants, their complex, or any intermediate that is reached before that rise's top. B3LYP-D4, with estimated thermal terms, judges which minima off the path are so reached. But where such a minimum seemed deep enough to raise the barrier, and its way in lay within about 30 kJ/mol of that top, ωB97M-V at 25 °C settles it for all methods. Every method's barrier is along the path that is lowest by ωB97M-V, which needn't be its own lowest. Rates are Eyring's, with no tunnelling or recrossing. The continuum is that of pure water at 25 °C at every temperature, which is a rough stand-in for a hot or concentrated bath, and its own entropy is counted in the energy. Bringing molecules together costs a gas's entropy here, so a barrier from the separate reactants probably grows too fast with temperature, by roughly 15 kJ/mol in 100 K, and these rates give no reliable activation energy."}, "known_errors": "These calculations missed their check against measurements, in every method. On 31 measured rates of molecules in water, ωB97M-V's barriers are 13 kJ/mol (17%) off on average, which is over a hundredfold in rate. It orders 49 of 53 clearly different pairs of molecules' rates rightly, but its differences are about as far off as the measured ones are large. Against 19 etch rates of Si, Ge and their compounds, each taken as one site's barrier, it's 27 kJ/mol (30%) off, and orders only 16 of 21 clear pairs rightly, so it doesn't predict selectivities. Its 22 activation energies are 30 kJ/mol (51%) too low on average. No molecule tested an oxidation, fluoride's attack on Si, or any bond of Si or Ge but Si–O, and nothing tested HfO₂, ZrO₂, a low-k film or any III–V compound but AlN. For Si–Si and Si–H bonds, ωB97M-V's barriers are 4 kJ/mol (5%) off on average against five etch rates of silicon, in baths with no oxidant. In our oxidations by peroxides, ωB97M-V is on average 14 kJ/mol (about 12% of the barrier) above CCSD(T) at 100 highest saddles whose O–O is over 1.7 Å, by up to 49, but on average level with it at 292 shorter ones. So a barrier with a long O–O is probably too high, and its choice between two mechanisms with unlike O–O lengths is unreliable. The products' complex is the lowest oxidised form that was found, which may lie further steps beyond the last saddle. In our own tests, three new searches in place of the one, with an earlier and less thorough way of following them up, moved 102 barriers by 4 kJ/mol (6%) on average, 13 of them by over 10, and by at most 26. Converging and vibrating the structures again in a triple-zeta basis on every atom moved 21 smaller cases' barriers by 1.2 kJ/mol (1.4%) on average, and by at most 4. The forces leave out the grid's response. Adding it, on a finer grid, moved 34 structures' free energies by 0.3 kJ/mol on average (0.4% of a typical barrier), and by at most 3.", "separate_reactants": {"about": "The zero of every level is the cluster alone at 1 mol/L, and the etchant together with its waters at 1 mol/L, each in the continuum. That leaves out the coming together of F⁻ and H₂O₂ from a dilute bath, whose free energy is −6 kJ/mol by ωB97M-V at 1 mol/L, from three waters round each. The etchant's waters are arranged as in a further search, for forms with fewer hydrogen bonds, whose softer vibrations lower the free energy. ", "cluster": {"centre": "Si2", "centre's_charge": 0.78, "centre's_neighbours": [{"atoms": "Si2–Si10", "group": "SiH(Si)(Si), which leaves", "length_ang": 2.346, "bond_order": 0.96, "charge": -0.01}, {"atoms": "Si2–F1", "group": "F", "length_ang": 1.648, "bond_order": 0.6, "charge": -0.59, "hydrogen_bonds_accepted": 0, "angle_from_the_leaving_atom": 109}, {"atoms": "Si2–Si3", "group": "SiH(Si)(Si)", "length_ang": 2.346, "bond_order": 0.96, "charge": -0.01, "angle_from_the_leaving_atom": 111}, {"atoms": "Si2–H12", "group": "H", "length_ang": 1.487, "bond_order": 0.92, "charge": -0.13, "angle_from_the_leaving_atom": 111}], "highest_filled_eV": -9.369, "lowest_empty_eV": 0.244}, "etchant_with_its_waters": {"molecules": "H₂O₂ + F⁻ + 3 H₂O", "highest_filled_eV": -10.671, "imaginary_modes_counted_as_real_per_cm": ["10i"]}}, "mechanism": "oxidation in several steps", "lowest_path_found": [{"point": "the reactants' complex", "molecules": "Si₁₀H₁₅F + H₂O₂ + F⁻ + 3 H₂O", "free_energy_at_25_C_kJ_per_mol": {"ωB97M-V": 30.2, "PBE0-D3(BJ)": 38.6, "r²SCAN-D4": 30.4, "LC-ωPBE-D3(BJ)": 37.5, "ωB97M-V in C-PCM": 26.9}, "energy_without_thermal_terms_by_ωB97M-V_kJ_per_mol": -49.3, "centre": "Si2", "centre's_charge": 0.76, "centre's_neighbours": [{"atoms": "Si2–Si10", "group": "SiH(Si)(Si), which leaves", "length_ang": 2.352, "bond_order": 0.95, "charge": 0.0}, {"atoms": "Si2–F1", "group": "F", "length_ang": 1.682, "bond_order": 0.53, "charge": -0.62, "hydrogen_bonds_accepted": 0, "angle_from_the_leaving_atom": 100}, {"atoms": "Si2–Si3", "group": "SiH(Si)(Si)", "length_ang": 2.348, "bond_order": 0.96, "charge": 0.02, "angle_from_the_leaving_atom": 112}, {"atoms": "Si2–H18", "group": "H", "length_ang": 1.478, "bond_order": 0.93, "charge": -0.13, "angle_from_the_leaving_atom": 119}]}, {"point": "held point 1", "what": "No lower saddle was found for this part, in which Si2–O13 forms. In its place this is the structure relaxed with Si2–O13 held apart, from which DFT falls to the bonded side when it's let go.", "force_left_on_that_bond_eV_per_ang": 0.11, "free_energy_at_25_C_kJ_per_mol": {"ωB97M-V": 49.2, "PBE0-D3(BJ)": 53.5, "r²SCAN-D4": 48.8, "LC-ωPBE-D3(BJ)": 55.1, "ωB97M-V in C-PCM": 45.1}, "energy_without_thermal_terms_by_ωB97M-V_kJ_per_mol": -23.6, "centre": "Si2", "centre's_charge": 0.77, "centre's_neighbours": [{"atoms": "Si2–Si10", "group": "SiH(Si)(Si), which leaves", "length_ang": 2.347, "bond_order": 0.96, "charge": -0.0}, {"atoms": "Si2–F1", "group": "F", "length_ang": 1.656, "bond_order": 0.58, "charge": -0.6, "hydrogen_bonds_accepted": 0, "angle_from_the_leaving_atom": 105}, {"atoms": "Si2–Si3", "group": "SiH(Si)(Si)", "length_ang": 2.347, "bond_order": 0.96, "charge": -0.0, "angle_from_the_leaving_atom": 112}, {"atoms": "Si2–O13", "group": "OH(O)", "length_ang": 3.366, "bond_order": 0, "charge": -0.47, "hydrogen_bonds_accepted": 0, "angle_from_the_leaving_atom": 82}, {"atoms": "Si2–H18", "group": "H", "length_ang": 1.482, "bond_order": 0.93, "charge": -0.12, "angle_from_the_leaving_atom": 115}], "other_imaginary_modes_counted_as_real_per_cm": ["34i"]}, {"point": "intermediate 1", "what": "an adduct", "molecules": "Si₁₀H₁₇O₂F + F⁻ + 3 H₂O", "free_energy_at_25_C_kJ_per_mol": {"ωB97M-V": 31.9, "PBE0-D3(BJ)": 40.8, "r²SCAN-D4": 31.3, "LC-ωPBE-D3(BJ)": 40.6, "ωB97M-V in C-PCM": 26.6}, "energy_without_thermal_terms_by_ωB97M-V_kJ_per_mol": -51.3, "centre": "Si2", "centre's_charge": 0.77, "centre's_neighbours": [{"atoms": "Si2–Si10", "group": "SiH(Si)(Si), which leaves", "length_ang": 2.349, "bond_order": 0.96, "charge": 0.02}, {"atoms": "Si2–F1", "group": "F", "length_ang": 1.691, "bond_order": 0.51, "charge": -0.63, "hydrogen_bonds_accepted": 0, "angle_from_the_leaving_atom": 100}, {"atoms": "Si2–Si3", "group": "SiH(Si)(Si)", "length_ang": 2.354, "bond_order": 0.95, "charge": 0.0, "angle_from_the_leaving_atom": 112}, {"atoms": "Si2–O13", "group": "OH(O)", "length_ang": 2.384, "bond_order": 0.17, "charge": -0.41, "hydrogen_bonds_accepted": 0, "angle_from_the_leaving_atom": 84}, {"atoms": "Si2–H18", "group": "H", "length_ang": 1.478, "bond_order": 0.92, "charge": -0.13, "angle_from_the_leaving_atom": 120}]}, {"point": "saddle 1", "what": "Between the two ends of its descents, H34 moves from O13 to O16 and H37 moves from O16 to F14.", "unstable_mode_per_cm": "762i", "that_mode_mostly_changes": ["O13–H34", "O16–H34", "F14–H37"], "free_energy_at_25_C_kJ_per_mol": {"ωB97M-V": 44.3, "PBE0-D3(BJ)": 46.4, "r²SCAN-D4": 34.4, "LC-ωPBE-D3(BJ)": 47.3, "ωB97M-V in C-PCM": 39.6}, "energy_without_thermal_terms_by_ωB97M-V_kJ_per_mol": -26.3, "centre": "Si2", "centre's_charge": 0.8, "centre's_neighbours": [{"atoms": "Si2–Si10", "group": "SiH(Si)(Si), which leaves", "length_ang": 2.363, "bond_order": 0.92, "charge": -0.01}, {"atoms": "Si2–F1", "group": "F", "length_ang": 1.747, "bond_order": 0.44, "charge": -0.66, "hydrogen_bonds_accepted": 0, "angle_from_the_leaving_atom": 93}, {"atoms": "Si2–Si3", "group": "SiH(Si)(Si)", "length_ang": 2.354, "bond_order": 0.94, "charge": 0.01, "angle_from_the_leaving_atom": 112}, {"atoms": "Si2–O13", "group": "O(O)", "length_ang": 1.984, "bond_order": 0.36, "charge": -0.46, "hydrogen_bonds_accepted": 1, "angle_from_the_leaving_atom": 85}, {"atoms": "Si2–H18", "group": "H", "length_ang": 1.485, "bond_order": 0.91, "charge": -0.16, "angle_from_the_leaving_atom": 125}], "other_changing_bonds": [{"atoms": "O13–H34", "length_ang": 1.237, "bond_order": 0.39}, {"atoms": "F14–H37", "length_ang": 1.229, "bond_order": 0.33}, {"atoms": "O16–H34", "length_ang": 1.181, "bond_order": 0.45}, {"atoms": "O16–H37", "length_ang": 1.131, "bond_order": 0.5}]}, {"point": "intermediate 2", "what": "an adduct", "molecules": "Si₁₀H₁₆O₂F⁻ + HF + 3 H₂O", "free_energy_at_25_C_kJ_per_mol": {"ωB97M-V": 30.9, "PBE0-D3(BJ)": 38.7, "r²SCAN-D4": 31.3, "LC-ωPBE-D3(BJ)": 38.6, "ωB97M-V in C-PCM": 25.2}, "energy_without_thermal_terms_by_ωB97M-V_kJ_per_mol": -43.7, "centre": "Si2", "centre's_charge": 0.77, "centre's_neighbours": [{"atoms": "Si2–Si10", "group": "SiH(Si)(Si), which leaves", "length_ang": 2.367, "bond_order": 0.92, "charge": -0.01}, {"atoms": "Si2–F1", "group": "F", "length_ang": 1.79, "bond_order": 0.4, "charge": -0.63, "hydrogen_bonds_accepted": 1, "angle_from_the_leaving_atom": 92}, {"atoms": "Si2–Si3", "group": "SiH(Si)(Si)", "length_ang": 2.354, "bond_order": 0.94, "charge": 0.01, "angle_from_the_leaving_atom": 112}, {"atoms": "Si2–O13", "group": "O(O)", "length_ang": 1.936, "bond_order": 0.4, "charge": -0.48, "hydrogen_bonds_accepted": 1, "angle_from_the_leaving_atom": 86}, {"atoms": "Si2–H18", "group": "H", "length_ang": 1.483, "bond_order": 0.91, "charge": -0.15, "angle_from_the_leaving_atom": 125}]}, {"point": "saddle 2", "what": "Between the two ends of its descents, Si2–O12 forms, Si10–O13 forms, Si2–Si10 breaks and O12–O13 breaks.", "unstable_mode_per_cm": "477i", "that_mode_mostly_changes": ["O12–O13", "Si10–O13"], "free_energy_at_25_C_kJ_per_mol": {"ωB97M-V": 81.0, "PBE0-D3(BJ)": 72.8, "r²SCAN-D4": 38.1, "LC-ωPBE-D3(BJ)": 109.7, "ωB97M-V in C-PCM": 69.0}, "energy_without_thermal_terms_by_ωB97M-V_kJ_per_mol": 8.1, "centre": "Si2", "centre's_charge": 0.94, "centre's_neighbours": [{"atoms": "Si2–Si10", "group": "SiH(O)(Si)(Si), which leaves", "length_ang": 2.478, "bond_order": 0.65, "charge": 0.04}, {"atoms": "Si2–F1", "group": "F", "length_ang": 1.753, "bond_order": 0.43, "charge": -0.62, "hydrogen_bonds_accepted": 1, "angle_from_the_leaving_atom": 89}, {"atoms": "Si2–Si3", "group": "SiH(Si)(Si)", "length_ang": 2.355, "bond_order": 0.92, "charge": -0.02, "angle_from_the_leaving_atom": 107}, {"atoms": "Si2–O12", "group": "OH(O)", "length_ang": 2.86, "bond_order": 0.06, "charge": -0.57, "hydrogen_bonds_accepted": 1, "angle_from_the_leaving_atom": 100}, {"atoms": "Si2–O13", "group": "O(O)(Si)", "length_ang": 1.729, "bond_order": 0.62, "charge": -0.59, "hydrogen_bonds_accepted": 0, "angle_from_the_leaving_atom": 67}, {"atoms": "Si2–H18", "group": "H", "length_ang": 1.493, "bond_order": 0.86, "charge": -0.19, "angle_from_the_leaving_atom": 140}], "other_changing_bonds": [{"atoms": "Si10–O13", "length_ang": 2.415, "bond_order": 0.2}, {"atoms": "O12–O13", "length_ang": 1.676, "bond_order": 0.73}]}, {"point": "the products' complex", "molecules": "Si₁₀H₁₅OF₂⁻ + 4 H₂O", "free_energy_at_25_C_kJ_per_mol": {"ωB97M-V": -493.7, "PBE0-D3(BJ)": -456.2, "r²SCAN-D4": -477.9, "LC-ωPBE-D3(BJ)": -471.3, "ωB97M-V in C-PCM": -497.2}, "energy_without_thermal_terms_by_ωB97M-V_kJ_per_mol": -577.7, "centre": "Si2", "centre's_charge": 1.3, "centre's_neighbours": [{"atoms": "Si2–Si10", "group": "SiH(O)(Si)(Si), which leaves", "length_ang": 3.119, "bond_order": 0, "charge": 0.69}, {"atoms": "Si2–F1", "group": "F", "length_ang": 1.784, "bond_order": 0.42, "charge": -0.63, "hydrogen_bonds_accepted": 1}, {"atoms": "Si2–Si3", "group": "SiH(Si)(Si)", "length_ang": 2.356, "bond_order": 0.89, "charge": -0.03}, {"atoms": "Si2–O13", "group": "O(Si)", "length_ang": 1.684, "bond_order": 0.67, "charge": -0.98, "hydrogen_bonds_accepted": 1}, {"atoms": "Si2–F14", "group": "F", "length_ang": 1.768, "bond_order": 0.43, "charge": -0.64, "hydrogen_bonds_accepted": 1}, {"atoms": "Si2–H18", "group": "H", "length_ang": 1.482, "bond_order": 0.87, "charge": -0.2}]}], "barrier": {"at_25_C_kJ_per_mol": {"ωB97M-V": 81.0, "PBE0-D3(BJ)": 72.8, "r²SCAN-D4": 48.8, "LC-ωPBE-D3(BJ)": 109.7, "ωB97M-V in C-PCM": 69.0}, "range_over_the_methods_kJ_per_mol": 60.9, "that_range_as_percent_of_ωB97M-V's_barrier": 75, "by_ωB97M-V_it_runs": "from the separate reactants to saddle 2", "its_parts_by_ωB97M-V_kJ_per_mol": {"energy_in_a_vacuum": -82.9, "the_continuum": 91.0, "zero_point_energy": 4.9, "thermal_enthalpy": -4.9, "minus_T_times_entropy": 73.0}, "the_same_rise_by_the_structures'_B3LYP-D4_kJ_per_mol": 70.3}, "rates": [{"celsius": 25, "barrier_by_ωB97M-V_kJ_per_mol": 81.0, "log10_of_the_rate_per_second_with_1_mol_per_L_of_etchant_with_its_parts_together": {"ωB97M-V": -1.4, "PBE0-D3(BJ)": 0.0, "r²SCAN-D4": 4.2, "LC-ωPBE-D3(BJ)": -6.4, "ωB97M-V in C-PCM": 0.7}}, {"celsius": 80, "barrier_by_ωB97M-V_kJ_per_mol": 94.0, "log10_of_the_rate_per_second_with_1_mol_per_L_of_etchant_with_its_parts_together": {"ωB97M-V": -1.0, "PBE0-D3(BJ)": 0.2, "r²SCAN-D4": 3.8, "LC-ωPBE-D3(BJ)": -5.3, "ωB97M-V in C-PCM": 0.7}}], "other_minima": [{"point": "intermediate 3", "what": "an adduct", "molecules": "Si₁₀H₁₅F₂⁻ + H₂O₂ + 3 H₂O", "free_energy_at_25_C_kJ_per_mol": {"ωB97M-V": 11.1, "PBE0-D3(BJ)": 24.6, "r²SCAN-D4": 16.4, "LC-ωPBE-D3(BJ)": 23.2, "ωB97M-V in C-PCM": 5.8}, "energy_without_thermal_terms_by_ωB97M-V_kJ_per_mol": -73.1, "centre": "Si2", "centre's_charge": 0.82, "centre's_neighbours": [{"atoms": "Si2–Si10", "group": "SiH(Si)(Si), which leaves", "length_ang": 2.353, "bond_order": 0.94, "charge": 0.01}, {"atoms": "Si2–F1", "group": "F", "length_ang": 1.82, "bond_order": 0.39, "charge": -0.65, "hydrogen_bonds_accepted": 1, "angle_from_the_leaving_atom": 91}, {"atoms": "Si2–Si3", "group": "SiH(Si)(Si)", "length_ang": 2.358, "bond_order": 0.93, "charge": -0.01, "angle_from_the_leaving_atom": 112}, {"atoms": "Si2–F14", "group": "F", "length_ang": 1.825, "bond_order": 0.38, "charge": -0.65, "hydrogen_bonds_accepted": 1, "angle_from_the_leaving_atom": 92}, {"atoms": "Si2–H18", "group": "H", "length_ang": 1.484, "bond_order": 0.91, "charge": -0.16, "angle_from_the_leaving_atom": 123}]}], "ways_into_side_wells": [{"from": "the reactants' complex", "to": "intermediate 3", "point": "held point 2", "what": "No lower saddle was found for this part, in which Si2–F14 forms. In its place this is the structure relaxed with Si2–F14 held apart, from which DFT falls to the bonded side when it's let go.", "force_left_on_that_bond_eV_per_ang": 0.1, "free_energy_at_25_C_kJ_per_mol": {"ωB97M-V": 44.7, "PBE0-D3(BJ)": 49.6, "r²SCAN-D4": 40.8, "LC-ωPBE-D3(BJ)": 51.8, "ωB97M-V in C-PCM": 44.1}, "energy_without_thermal_terms_by_ωB97M-V_kJ_per_mol": -35.0, "centre": "Si2", "centre's_charge": 0.78, "centre's_neighbours": [{"atoms": "Si2–Si10", "group": "SiH(Si)(Si), which leaves", "length_ang": 2.347, "bond_order": 0.96, "charge": -0.01}, {"atoms": "Si2–F1", "group": "F", "length_ang": 1.654, "bond_order": 0.59, "charge": -0.6, "hydrogen_bonds_accepted": 0, "angle_from_the_leaving_atom": 106}, {"atoms": "Si2–Si3", "group": "SiH(Si)(Si)", "length_ang": 2.346, "bond_order": 0.96, "charge": -0.01, "angle_from_the_leaving_atom": 111}, {"atoms": "Si2–F14", "group": "F", "length_ang": 3.677, "bond_order": 0, "charge": -0.67, "hydrogen_bonds_accepted": 3, "angle_from_the_leaving_atom": 82}, {"atoms": "Si2–H18", "group": "H", "length_ang": 1.481, "bond_order": 0.92, "charge": -0.13, "angle_from_the_leaving_atom": 114}]}], "net_reaction": {"about": "That bond's reaction with the neutral reagent, between separate molecules in the continuum with no explicit water, each at 1 mol/L but for water, which is pure. The path's own products may differ from these, as by taking up water. Against eight measured equilibria, ωB97M-V's net reactions are 28 kJ/mol (109%) too favourable for the four in which HF replaces a borate's OH, and 6 (47%) off on average for the rest.", "smiles": "F[SiH]1[SiH]2[SiH2][SiH]3[SiH2][SiH]([SiH2]2)[SiH2][SiH]1[SiH2]3 + OO >> F[SiH]1O[SiH]2[SiH2][SiH]3[SiH2][SiH]([SiH2]2)[SiH2][SiH]1[SiH2]3 + O", "free_energy_at_25_C_kJ_per_mol": {"ωB97M-V": -500.2, "PBE0-D3(BJ)": -474.2, "r²SCAN-D4": -489.6, "LC-ωPBE-D3(BJ)": -488.8, "CCSD(T)": -506.0, "ωB97M-V in C-PCM": -502.4}, "energy_without_thermal_terms_by_ωB97M-V_kJ_per_mol": -515.2}, "other_saddles_or_held_points": {"about": "These are the structures' own B3LYP-D4 energies, with no thermal terms, above the reactants' complex. None is on the paths above.", "list": [{"between": ["intermediate 1", "a side reaction's product"], "is_a_saddle": true, "energy_kJ_per_mol": 60.4, "changing_bonds_ang": ["Si–Si 2.54", "Si–O 2.90", "Si–O 2.44", "O–O 1.75", "O–H 1.45", "F–H 1.00"]}]}, "starts_in_the_search": 5699, "series": ["A bond on an edge of a ten-atom cage cut from silicon and capped with H, as on a (100) face, in which what changes is the centre's groups", "SiHF–Si on an edge of a ten-atom cage cut from silicon and capped with H, as on a (100) face with each etchant"], "structures_ang": {"the separate cluster": ["F -0.754 -3.280 1.879", "Si 0.058 -1.846 1.924", "Si 1.551 -1.776 0.116", "Si 2.694 0.276 0.204", "Si 1.166 2.051 0.071", "Si -0.038 1.891 -1.937", "Si -1.201 -0.147 -2.011", "Si 0.331 -1.922 -1.885", "Si -2.692 -0.261 -0.201", "Si -1.504 -0.098 1.818", "Si -0.322 1.932 1.881", "H 0.779 -1.851 3.225", "H 2.516 -2.908 0.225", "H 3.473 0.363 1.470", "H 3.652 0.344 -0.934", "H 1.904 3.347 0.119", "H -1.000 3.023 -2.037", "H 0.899 1.978 -3.092", "H -1.965 -0.242 -3.289", "H -0.391 -3.223 -1.938", "H 1.267 -1.865 -3.041", "H -3.677 0.852 -0.287", "H -3.442 -1.546 -0.240", "H -2.432 -0.191 2.981", "H -1.295 3.058 1.814", "H 0.423 2.041 3.166"], "the reactants' complex": ["F 1.220 -3.649 0.110", "Si 0.838 -2.099 0.639", "Si -1.490 -2.080 0.335", "Si -2.409 0.056 0.038", "Si -1.268 1.197 -1.664", "Si -1.589 -0.005 -3.656", "Si -0.704 -2.169 -3.427", "Si -1.831 -3.255 -1.673", "Si 1.599 -1.981 -3.000", "Si 1.942 -0.810 -0.991", "Si 1.042 1.335 -1.290", "O 0.392 0.141 1.687", "O -0.216 -0.135 2.964", "F -0.881 2.181 3.697", "O -0.838 3.642 1.518", "O 1.534 2.887 4.291", "O 2.666 1.212 2.488", "H 1.396 -2.164 2.006", "H -2.183 -2.799 1.444", "H -3.816 -0.125 -0.427", "H -2.463 0.839 1.296", "H -1.832 2.569 -1.824", "H -3.043 -0.087 -3.971", "H -0.919 0.695 -4.789", "H -0.910 -2.925 -4.698", "H -1.352 -4.660 -1.556", "H -3.283 -3.304 -2.006", "H 2.221 -3.333 -2.931", "H 2.235 -1.251 -4.133", "H 3.404 -0.722 -0.705", "H 1.677 1.938 -2.498", "H 1.356 2.231 -0.144", "H 1.279 0.536 1.950", "H -0.537 0.784 3.254", "H -0.048 3.341 1.047", "H -0.868 3.078 2.335", "H 1.721 2.646 5.210", "H 0.580 2.630 4.135", "H 3.043 1.752 1.777", "H 2.333 1.862 3.164"], "held point 1": ["F -0.124 -2.056 -3.937", "Si -0.534 -1.158 -2.608", "Si -0.751 -2.697 -0.849", "Si -0.768 -1.677 1.263", "Si 1.126 -0.321 1.518", "Si 3.018 -1.706 1.383", "Si 3.087 -2.738 -0.725", "Si 1.161 -4.058 -0.977", "Si 3.177 -1.097 -2.405", "Si 1.282 0.289 -2.267", "Si 1.354 1.305 -0.154", "O -2.222 1.964 -1.423", "O -2.005 0.941 -0.426", "F -4.120 1.101 0.921", "O -0.827 2.830 3.349", "O -3.275 3.137 2.112", "O -1.872 4.221 0.050", "H -1.799 -0.493 -3.000", "H -1.977 -3.524 -1.043", "H -0.683 -2.769 2.276", "H -2.030 -0.937 1.514", "H 1.086 0.336 2.859", "H 4.253 -0.898 1.590", "H 2.970 -2.748 2.446", "H 4.297 -3.607 -0.818", "H 1.196 -4.766 -2.287", "H 1.123 -5.089 0.098", "H 3.244 -1.752 -3.741", "H 4.413 -0.284 -2.233", "H 1.329 1.313 -3.351", "H 0.395 2.424 -0.016", "H 2.726 1.879 -0.022", "H -2.030 2.804 -0.924", "H -2.876 0.956 0.102", "H -1.721 2.884 2.937", "H -0.605 1.888 3.345", "H -3.679 2.313 1.668", "H -3.995 3.591 2.573", "H -0.955 4.276 0.358", "H -2.389 3.924 0.841"], "intermediate 1": ["F -0.796 -2.582 -2.431", "Si -0.932 -1.124 -1.585", "Si -0.883 -1.954 0.617", "Si -0.051 -0.439 2.205", "Si 2.035 0.380 1.514", "Si 3.523 -1.431 1.390", "Si 2.737 -2.984 -0.187", "Si 0.635 -3.747 0.534", "Si 2.632 -1.918 -2.279", "Si 1.109 -0.129 -2.186", "Si 1.945 1.385 -0.603", "O -1.541 1.965 -1.473", "O -1.338 0.947 -0.474", "F -3.511 0.889 0.725", "O -4.446 1.813 -1.580", "O -1.293 4.075 0.136", "O -2.878 3.007 2.079", "H -2.197 -0.651 -2.186", "H -2.223 -2.461 1.039", "H 0.147 -1.180 3.485", "H -0.994 0.674 2.485", "H 2.541 1.366 2.515", "H 4.877 -0.949 0.997", "H 3.645 -2.083 2.725", "H 3.684 -4.136 -0.259", "H 0.137 -4.819 -0.373", "H 0.795 -4.349 1.889", "H 2.242 -2.897 -3.331", "H 3.997 -1.423 -2.617", "H 1.032 0.515 -3.530", "H 1.180 2.657 -0.559", "H 3.344 1.730 -0.993", "H -1.400 2.800 -0.937", "H -2.243 0.903 0.017", "H -3.537 1.985 -1.887", "H -4.269 1.447 -0.679", "H -0.379 4.108 0.458", "H -1.828 3.733 0.901", "H -2.346 2.704 2.830", "H -3.153 2.170 1.607"], "saddle 1": ["F -0.655 0.654 3.322", "Si 0.244 0.935 1.851", "Si 1.412 -1.106 1.963", "Si -0.020 -2.664 2.982", "Si -2.013 -2.843 1.751", "Si -1.484 -3.623 -0.400", "Si -0.048 -2.098 -1.459", "Si 1.907 -1.952 -0.167", "Si -1.158 -0.038 -1.657", "Si -1.675 0.777 0.481", "Si -3.106 -0.780 1.499", "O 2.609 1.610 0.458", "O 1.205 1.382 0.173", "F 1.973 3.256 -2.973", "O -1.963 3.862 -2.078", "O 0.627 3.391 -1.040", "O 3.571 1.405 -2.036", "H 0.808 2.202 2.382", "H 2.667 -1.023 2.770", "H 0.608 -4.017 3.026", "H -0.327 -2.284 4.390", "H -2.932 -3.818 2.412", "H -2.731 -3.794 -1.198", "H -0.825 -4.958 -0.312", "H 0.291 -2.616 -2.819", "H 2.457 -3.334 -0.039", "H 2.936 -1.147 -0.876", "H -0.329 0.915 -2.442", "H -2.412 -0.268 -2.433", "H -2.399 2.079 0.365", "H -4.316 -1.003 0.654", "H -3.584 -0.282 2.819", "H 3.016 1.469 -0.445", "H 0.878 2.421 -0.415", "H -2.600 3.476 -1.459", "H -1.089 3.665 -1.679", "H 1.268 3.361 -1.972", "H 0.892 4.164 -0.517", "H 3.311 0.549 -2.410", "H 2.984 2.076 -2.476"], "intermediate 2": ["F -1.913 0.623 1.144", "Si -1.340 -0.144 -0.368", "Si -1.090 -2.242 0.669", "Si -0.518 -1.871 2.914", "Si 1.426 -0.559 3.035", "Si 3.165 -1.779 2.034", "Si 2.657 -2.174 -0.224", "Si 0.671 -3.418 -0.342", "Si 2.446 -0.095 -1.293", "Si 0.668 1.109 -0.348", "Si 1.219 1.488 1.901", "O -1.687 -1.776 -2.612", "O -0.722 -0.837 -2.067", "F -0.523 0.764 -3.822", "O -2.605 3.223 1.220", "O -2.510 2.682 -3.374", "O -1.789 4.267 -1.189", "H -2.596 0.255 -1.048", "H -2.331 -3.071 0.619", "H -0.238 -3.161 3.608", "H -1.633 -1.214 3.651", "H 1.774 -0.304 4.465", "H 4.446 -1.025 2.136", "H 3.350 -3.074 2.749", "H 3.770 -2.950 -0.848", "H 0.355 -3.723 -1.768", "H 0.891 -4.727 0.337", "H 2.274 -0.284 -2.759", "H 3.723 0.651 -1.096", "H 0.542 2.421 -1.049", "H 0.209 2.351 2.571", "H 2.530 2.193 1.996", "H -1.137 -2.569 -2.746", "H -0.594 0.058 -3.055", "H -2.392 2.263 1.226", "H -3.570 3.268 1.301", "H -1.797 2.028 -3.509", "H -2.235 3.206 -2.587", "H -0.820 4.263 -1.146", "H -2.077 3.882 -0.324"], "saddle 2": ["F 0.122 -0.163 2.281", "Si 0.032 1.018 0.988", "Si 2.306 1.118 0.388", "Si 2.509 1.513 -1.915", "Si 1.570 -0.239 -3.164", "Si 2.614 -2.253 -2.558", "Si 2.283 -2.664 -0.270", "Si 3.329 -0.927 0.910", "Si -0.024 -2.747 0.163", "Si -1.039 -0.707 -0.432", "Si -0.725 -0.472 -2.736", "O -0.776 3.371 -0.423", "O -0.835 1.697 -0.345", "F -3.218 -2.769 3.052", "O -2.959 3.624 1.165", "O -3.819 1.116 1.843", "O -2.362 -0.521 3.412", "H -0.337 2.074 1.977", "H 3.029 2.204 1.121", "H 3.947 1.637 -2.293", "H 1.851 2.798 -2.282", "H 1.799 0.012 -4.618", "H 4.074 -2.184 -2.851", "H 2.050 -3.371 -3.368", "H 2.916 -3.969 0.088", "H 4.776 -0.913 0.548", "H 3.248 -1.182 2.377", "H -0.256 -3.089 1.593", "H -0.592 -3.866 -0.648", "H -2.498 -0.827 -0.137", "H -1.470 0.704 -3.268", "H -1.206 -1.670 -3.486", "H -0.991 3.460 -1.367", "H -2.854 -1.836 3.186", "H -2.666 4.122 1.943", "H -2.159 3.574 0.577", "H -3.473 2.015 1.608", "H -3.887 0.648 0.997", "H -1.436 -0.456 3.098", "H -2.875 0.121 2.847"], "the products' complex": ["F -1.161 -0.811 1.410", "Si 0.366 0.102 1.540", "Si -0.809 2.130 1.299", "Si -3.037 1.765 0.678", "Si -3.111 0.765 -1.442", "Si -2.238 2.308 -2.981", "Si 0.020 2.720 -2.486", "Si 0.196 3.537 -0.291", "Si 1.204 0.721 -2.818", "Si 0.446 -0.981 -1.383", "Si -1.881 -1.224 -1.640", "O -0.861 -3.558 1.490", "O 0.967 -0.637 0.151", "F 1.857 1.029 1.753", "O 1.624 -3.972 2.814", "O 4.200 -0.322 2.295", "O 3.027 -2.464 0.919", "H 0.653 -0.616 2.804", "H -0.778 2.877 2.595", "H -3.747 0.921 1.679", "H -3.788 3.052 0.582", "H -4.528 0.471 -1.813", "H -3.011 3.581 -2.915", "H -2.358 1.781 -4.370", "H 0.551 3.753 -3.425", "H -0.471 4.872 -0.271", "H 1.631 3.764 0.039", "H 2.664 0.942 -2.614", "H 1.003 0.288 -4.231", "H 1.087 -2.269 -1.769", "H -2.041 -1.659 -3.062", "H -2.451 -2.304 -0.793", "H 2.574 -3.025 1.586", "H -0.984 -2.588 1.457", "H 1.869 -4.906 2.913", "H 1.670 -3.604 3.711", "H 3.916 -1.152 1.850", "H 3.424 0.259 2.165", "H -0.018 -3.688 1.971", "H 2.327 -1.858 0.602"], "intermediate 3": ["F -0.725 -1.406 -1.565", "Si 0.834 -0.920 -0.760", "Si -0.352 0.051 1.031", "Si -2.396 0.859 0.218", "Si -1.995 2.382 -1.526", "Si -0.763 4.182 -0.656", "Si 1.298 3.419 0.172", "Si 0.863 1.868 1.880", "Si 2.501 2.444 -1.593", "Si 1.294 0.634 -2.467", "Si -0.744 1.457 -3.286", "O 0.455 -4.619 1.075", "O 0.331 -3.850 2.289", "F 2.417 -0.581 0.082", "O -2.389 -3.103 2.324", "O -1.642 -3.633 -0.327", "O 2.447 -2.183 2.246", "H 1.254 -2.341 -0.840", "H -0.605 -0.897 2.154", "H -3.273 -0.248 -0.255", "H -3.152 1.584 1.282", "H -3.293 2.900 -2.054", "H -0.537 5.202 -1.720", "H -1.529 4.845 0.438", "H 2.061 4.580 0.721", "H 0.089 2.569 2.947", "H 2.143 1.421 2.499", "H 2.724 3.487 -2.637", "H 3.846 2.017 -1.113", "H 2.069 0.032 -3.595", "H -1.525 0.391 -3.972", "H -0.516 2.538 -4.290", "H -0.274 -4.243 0.503", "H 1.089 -3.202 2.226", "H -2.868 -3.856 2.701", "H -1.439 -3.318 2.454", "H -1.388 -2.810 -0.798", "H -2.104 -3.342 0.489", "H 3.259 -2.711 2.264", "H 2.535 -1.598 1.458"], "held point 2": ["F 2.366 -2.491 0.721", "Si 1.440 -1.132 0.543", "Si 1.341 -0.714 -1.764", "Si -0.286 0.862 -2.377", "Si -2.358 0.279 -1.449", "Si -2.981 -1.751 -2.455", "Si -1.398 -3.408 -1.939", "Si 0.708 -2.753 -2.748", "Si -1.288 -3.692 0.390", "Si -0.675 -1.664 1.410", "Si -2.350 -0.112 0.862", "O 0.302 1.559 3.112", "O 1.034 2.672 3.674", "F 0.040 2.265 0.675", "O 2.500 2.497 -0.005", "O 3.440 2.312 2.531", "O -0.100 4.628 1.841", "H 2.164 -0.097 1.315", "H 2.687 -0.313 -2.265", "H -0.432 0.732 -3.857", "H 0.123 2.259 -2.100", "H -3.373 1.321 -1.783", "H -3.065 -1.590 -3.934", "H -4.322 -2.177 -1.966", "H -1.794 -4.699 -2.576", "H 1.713 -3.808 -2.441", "H 0.648 -2.600 -4.229", "H -0.298 -4.755 0.720", "H -2.616 -4.130 0.904", "H -0.587 -1.851 2.887", "H -2.287 1.124 1.676", "H -3.642 -0.788 1.184", "H 0.172 1.829 2.145", "H 1.958 2.528 3.321", "H 1.521 2.411 0.203", "H 2.605 3.384 -0.378", "H 3.166 2.373 1.576", "H 3.750 1.400 2.644", "H -0.121 3.816 1.274", "H 0.297 4.272 2.657"]}, "run_times": ["search by a learned potential (OrbMol-v2) plus a model of solvation (40 atoms): 1,291 s on 32 vCPUs (AMD EPYC).", "convergence of saddles, with the descents to their ends, by B3LYP-D4 in C-PCM water, in PySCF, 8 runs (40 atoms): 268 to 3,013 s each on 32 vCPUs (AMD EPYC, Intel Xeon).", "relaxation of the lowest candidates by B3LYP-D4 in C-PCM water, in PySCF, 5 runs (40 atoms): 1,173 to 1,696 s each on 32 vCPUs (AMD EPYC, Intel Xeon).", "vibrations by B3LYP-D4 in C-PCM water, in PySCF, 29 runs (26 to 40 atoms): 704 to 2,574 s each on 32 vCPUs (AMD EPYC, Intel Xeon).", "def2-TZVPD single points in PySCF, in four functionals in SMD water, and in ωB97M-V also in C-PCM and a vacuum, 9 runs (40 atoms): 1,001 to 1,543 s each on 16 vCPUs (AMD EPYC, Intel Xeon).", "search by a learned potential (OrbMol-v2) plus a model of solvation, 4 runs (14 to 27 atoms): 46 to 372 s each on 16 vCPUs (AMD EPYC, Intel Xeon).", "relaxation of the lowest candidates by B3LYP-D4 in C-PCM water, in PySCF, 2 runs (26 to 27 atoms): 101 to 117 s each on 16 vCPUs (AMD EPYC, Intel Xeon).", "relaxation of the lowest candidates by B3LYP-D4 in C-PCM water, in PySCF, 3 runs (3 to 14 atoms): 17 to 152 s each on 4 vCPUs (AMD EPYC).", "vibrations by B3LYP-D4 in C-PCM water, in PySCF, 3 runs (3 to 14 atoms): 7 to 247 s each on 4 vCPUs (AMD EPYC).", "search by a learned potential (OrbMol-v2) plus a model of solvation, 2 runs (3 to 4 atoms): 10 to 60 s each on 4 vCPUs (AMD EPYC).", "def2-TZVPD single points in PySCF, in four functionals in SMD water, and in ωB97M-V also in C-PCM and a vacuum, 2 runs (26 to 27 atoms): 558 to 660 s each on 8 vCPUs (AMD EPYC, Intel Xeon).", "def2-TZVPD single points in PySCF, in four functionals in SMD water, and in ωB97M-V also in C-PCM and a vacuum, 3 runs (3 to 14 atoms): 18 to 172 s each on 4 vCPUs (AMD EPYC)."]}